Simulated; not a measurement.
{"formula": "KAsO3", "space_group": "P-1", "property": "band gap", "method": {"name": "HSE06, without phonons or spin–orbit coupling, but for the values that name the coupling", "program": "dft"}, "values": {"band_gap_eV": 5.37, "gap_type": "direct", "valence_top_at": "Γ", "conduction_bottom_at": "Γ", "least_direct_gap_eV": 5.37, "band_gap_with_spin_orbit_eV": 5.37}, "structure": {"cell": {"a": 7.573, "b": 7.58, "c": 10.319, "alpha": 85.38, "beta": 68.82, "gamma": 73.02}, "sites": [["K", "2i", 0.0897, 0.3977, 0.1609], ["K", "2i", 0.2451, 0.2617, 0.4985], ["K", "2i", 0.2703, 0.949, 0.837], ["As", "2i", 0.1687, 0.8604, 0.2059], ["As", "2i", 0.2698, 0.7631, 0.4765], ["As", "2i", 0.4751, 0.4794, 0.7983], ["O", "2i", 0.0013, 0.7493, 0.2433], ["O", "2i", 0.1143, 0.6407, 0.5442], ["O", "2i", 0.1445, 0.0416, 0.1091], ["O", "2i", 0.1922, 0.9268, 0.3588], ["O", "2i", 0.2409, 0.5401, 0.8941], ["O", "2i", 0.3327, 0.8797, 0.5708], ["O", "2i", 0.4099, 0.7139, 0.122], ["O", "2i", 0.403, 0.3653, 0.2376], ["O", "2i", 0.4987, 0.6267, 0.3581]], "relaxed_in": "r²SCAN", "starting_structure": "a measured one from the Crystallography Open Database"}, "ground_state": {"method": "r²SCAN", "program": "dft", "energy_above_hull_meV_per_atom": 0, "band_gap_eV": 4.17, "magnetic_order": "none"}, "notes_on_the_results": {"notes": ["Spin–orbit coupling doesn't change the gap in r²SCAN on this structure, and so is taken not to change HSE06's."], "on_the_method": {"known_error": "In our tests on crystals other than halides to which it gave 4 to 6 eV, HSE06 missed 14 measured band gaps by 0.4 eV on average, nearly always too narrow, and 28 edges of absorption by as much, either way."}}, "run_times": {"this_property": ["HSE06 single point with band energies (30 atoms, 12 k-points, bands at 6 k-points): 47 s on 16 vCPUs (AMD EPYC).", "r²SCAN+SOC single point with band energies (30 atoms, 18 k-points, with a search for the band edges over many further k-points): 38 s on 16 vCPUs (AMD EPYC).", "Together these used 23 vCPU-minutes.", "Of these, the runs added for a study of the band edges with spin–orbit coupling (methods run: r²SCAN+SOC) used 10 vCPU-minutes.", "A calculation may also rest on runs that weren't added for it."]}}